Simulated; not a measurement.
{"formula": "Ag2Nb4O11", "space_group": "R3c", "property": "refractive index and optical absorption", "method": {"name": "r²SCAN by independent particles, moved to HSE06's gap, without excitons, local fields, phonons or spin–orbit coupling", "program": "dft", "known_error": "In our tests on 54 crystals with direct gaps over 1.2 eV, it missed the refractive index measured below the gap by 3% on average, while Abbe numbers were about a quarter too high, and absorption near the edge was often only half the measured."}, "notes": ["The onsets share the error of HSE06's gap. In our tests on 25 oxides of early transition metals to which it gave 2 to 4 eV, HSE06 missed the measured gap, mostly an edge of absorption, by 0.4 eV on average, and was usually too wide.", "Coordinates of k are in the reciprocal axes of the conventional cell.", "The remaining notes are on the crystal's structure and ground state.", "A measured crystal that otherwise matches it is reported with a distortion to a lower symmetry, which the calculated one lacks.", "r²SCAN puts Cu's and Ag's filled d levels too high, so such a compound's gap is typically 0.8 to 1.5 eV too narrow, and can close."], "caution": "Some of these results are doubtful; see the notes after them.", "values": {"refractive_index_at_long_wavelengths": 2.34, "electronic_permittivity": 5.47, "refractive_index_at_589_nm": 2.43, "refractive_index_at_589_nm_by_polarisation": {"across c": 2.41, "along c": 2.49}, "birefringence_at_long_wavelengths": 0.059, "birefringence_at_589_nm": 0.081, "abbe_number": 19, "onset_of_direct_absorption_at_1_per_μm_eV": 3.88, "onset_above_band_gap_eV": 0.05, "onset_of_direct_absorption_at_10_per_μm_eV": 4.0, "direct_absorption_at_589_nm_per_μm": 0, "efficiency_of_an_ideal_solar_cell_0.5_μm_thick_by_direct_absorption_percent": 0.1}, "structure": {"cell": {"a": 6.208, "c": 37.245}, "sites": [["Ag", "6a", 0, 0, 0], ["Ag", "6a", 0, 0, 0.1585], ["Nb", "6a", 0, 0, 0.3272], ["Nb", "18b", 0.0038, 0.3663, 0.0795], ["O", "6a", 0, 0, 0.2405], ["O", "6a", 0, 0, 0.4263], ["O", "18b", 0.0356, 0.2772, 0.3634], ["O", "18b", 0.0833, 0.3878, 0.4685], ["O", "18b", 0.0856, 0.4176, 0.2484]], "relaxed_in": "r²SCAN", "starting_structure": "a calculated one from the Materials Project"}, "ground_state": {"method": "r²SCAN", "program": "dft", "energy_above_hull_meV_per_atom": 5, "magnetic_order": "none"}, "notes_on_the_results": {"notes": ["Every transition is moved up by 1.12 eV, which makes the least direct gap 3.85 eV, as in HSE06. That is also its band gap, to within 0.02 eV.", "The transition across r²SCAN's least direct gap, at a point near k = (0.2, 0.2, 0), is weak: its Kane energy 2|p|²/m is 0.06 eV, as a mean over polarisations (0.01 across c and 0.17 along c). The first transition at that point whose mean Kane energy is 1 eV or more lies 1.79 eV higher.", "Some polarisation reaches 1 per μm at 3.85 eV, and at 3.94 eV all of them do, a spread of 0.10 eV. By axis, it is first reached at 3.94 eV across c and 3.85 eV along c.", "Up to 11 eV, the mean ε₂, smoothed by 0.1 eV, has peaks of 7.4 at 6.0 eV and 5.1 at 8.8 eV.", "Spin–orbit coupling, which is left out, narrows the band gap by 0.08 eV, and may move the onsets by as much.", "The remaining notes are on the crystal's structure and ground state.", "The crystal's relaxation began in space group R3 with 34 atoms in the primitive cell, and ended within 0.03 Å of the higher symmetry of space group R3c."]}, "run_times": {"this_property": ["HSE06 single point with band energies (34 atoms, 32 k-points, bands at 2 k-points): 1.9 min on 16 vCPUs (AMD EPYC).", "r²SCAN single point with independent-particle optics (34 atoms, 49 k-points, 289 bands, k·p interpolation between the k-points): 2.6 min on 4 vCPUs (AMD EPYC).", "r²SCAN single point with independent-particle optics (34 atoms, 49 k-points, 1 k-point for the optics, 91 empty bands): 51 s on 4 vCPUs (AMD EPYC).", "Together these used 44 vCPU-minutes."]}}